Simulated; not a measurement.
{"formula": "Fr2NiH6", "space_group": "Fm-3m", "property": "refractive index and optical absorption", "method": {"name": "r²SCAN by independent particles, moved to HSE06's gap, without excitons, local fields, phonons or spin–orbit coupling", "program": "dft", "known_error": "In our tests on 54 crystals with direct gaps over 1.2 eV, it missed the refractive index measured below the gap by 3% on average, while Abbe numbers were about a quarter too high, and absorption near the edge was often only half the measured."}, "notes": ["The onsets share the error of HSE06's gap. In our tests on eight compounds of Cr, Fe, Co or Ni without moments, HSE06's gap was always wider than the measured one, by 0.5 to 2.3 eV, about as much as it lay above plain r²SCAN's.", "The remaining notes are on the crystal's structure and ground state.", "Nearly all the compounds of Fr from which the hull is built are copies of like elements' compounds, so a missing competing phase is likelier than usual.", "The gap in r²SCAN is typically 20 to 30% too narrow, by our tests.", "With spin–orbit coupling a gap in r²SCAN is usually too narrow, so it needn't be nearer the real one than the gap without."], "caution": "Some of these results are doubtful; see the notes after them.", "values": {"refractive_index_at_long_wavelengths": 1.75, "electronic_permittivity": 3.07, "refractive_index_at_589_nm": 1.8, "abbe_number": 22, "onset_of_direct_absorption_at_1_per_μm_eV": 4.52, "onset_above_band_gap_eV": 0.03, "onset_of_direct_absorption_at_10_per_μm_eV": 4.99, "direct_absorption_at_589_nm_per_μm": 0, "efficiency_of_an_ideal_solar_cell_0.5_μm_thick_by_direct_absorption_percent": 0.0}, "structure": {"cell": {"a": 8.959}, "sites": [["Fr", "8c", 0.25, 0.25, 0.25], ["Ni", "4a", 0, 0, 0], ["H", "24e", 0.1674, 0, 0]], "relaxed_in": "r²SCAN", "starting_structure": "a guess, made by putting other elements into another crystal's structure, with its cell estimated from like compounds, by learned potentials and a fit to DFT's volumes"}, "ground_state": {"method": "r²SCAN", "program": "dft", "energy_above_hull_meV_per_atom": 0, "magnetic_order": "none"}, "notes_on_the_results": {"notes": ["Every transition is moved up by 0.67 eV, which makes the least direct gap 4.49 eV, as in HSE06. That is also its band gap.", "The transition across r²SCAN's least direct gap, at X, is weak: its Kane energy 2|p|²/m is 0.22 eV, as a mean over polarisations. That is summed over the 4 transitions within about 0.03 eV of the lowest. The first transition at that point whose mean Kane energy is 1 eV or more lies 0.79 eV higher.", "Up to 11 eV, the mean ε₂, smoothed by 0.1 eV, has peaks of 9.5 at 5.7 eV, 2.3 at 6.9 eV, 1.8 at 8.5 eV and 2.6 at 9.4 eV.", "Spin–orbit coupling, which is left out, narrows the least direct gap by 0.15 eV, and may move the onsets by as much."]}, "run_times": {"this_property": ["HSE06 single point with band energies, 2 runs (9 atoms, 3×3×3 k-mesh): 9 s (bands at 4 k-points) and 14 s (bands at 1 k-point) on 16 vCPUs (Intel Xeon).", "r²SCAN single point with independent-particle optics, 2 runs (9 atoms, 5×5×5 k-mesh): 10 s (1 k-point for the optics, 24 empty bands) and 49 s (41 empty bands, k·p interpolation between the k-points) on 4 vCPUs (Intel Xeon).", "Together these used 10 vCPU-minutes."]}}